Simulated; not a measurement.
{"formula": "NiTa4S8", "space_group": "P-3m1", "property": "altermagnetism and spin splitting", "method": {"name": "r²SCAN+rVV10", "program": "dft", "known_error": "Its classing of a given order agreed with a second analysis for all 137 antiferromagnets in our tests, so it is as sure as the calculated order and structure."}, "notes": ["The values leave out spin–orbit coupling.", "The remaining notes are on the crystal's structure and ground state.", "Without a U, r²SCAN+rVV10 can turn an insulating sulfide or selenide with moments into a metal, as r²SCAN did GaV₄S₈ in our tests, though most such metals had no gap in HSE06 either.", "r²SCAN+rVV10 can give a metal moments that are too large, or that the real one lacks, and can choose the wrong order."], "caution": "The crystal's structure or ground state is in some doubt; see the notes after the results.", "values": {"is_altermagnet": false, "largest_spin_moment_within_a_sphere_μB": 0.88}, "structure": {"cell": {"a": 3.33, "c": 24.21}, "sites": [["Ni", "1a", 0, 0, 0], ["Ta", "2c", 0, 0, 0.123], ["Ta", "2c", 0, 0, 0.374], ["S", "2d", "1/3", "2/3", 0.0576], ["S", "2d", "1/3", "2/3", 0.1865], ["S", "2d", "1/3", "2/3", 0.5618], ["S", "2d", "1/3", "2/3", 0.6903]], "relaxed_in": "r²SCAN+rVV10", "starting_structure": "a calculated one from the Alexandria database"}, "ground_state": {"method": "r²SCAN+rVV10", "program": "dft", "energy_above_hull_meV_per_atom": 65, "magnetic_order": "antiferromagnetic"}, "notes_on_the_results": {"notes": ["In the calculated order, spins are opposed in 1/3 of the Ni–Ni pairs at 3.33 Å. The real crystal's pattern can be another.", "It isn't an altermagnet, since a translation takes one spin's atoms to the other's, which makes the two spins' bands the same at every k-point. None of the orders that were searched is one.", "The remaining notes are on the crystal's structure and ground state.", "The crystal lies 65 meV per atom above another structure of this formula, one built by analogy with a form of NiNb₄S₈, in space group P6_3/mmc.", "In its magnetic order, a distortion shifts atoms by up to 0.06 Å, which is averaged out in the structure that is given."]}}